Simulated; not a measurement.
{"formula": "BaLa2In2O7", "space_group": "P4_2/mnm", "property": "point defect", "of": {"defect": "Pr on La's site"}, "method": {"name": "HSE06 supercell at one k-point, with the atoms held where r²SCAN left them after a search in PBEsol, and corrected for its size, with the 4f electrons of Pr held in the core, as many as Pr³⁺ has", "program": "VASP 6.6.1, with our DFT code for the band gap and the permittivities, and pydefect 0.10.1 for the correction", "known_error": "This sort of defect wasn't checked systematically, but donors' levels deeper than 0.1 eV were 0.3 eV from measured ones on average, and anion vacancies' 0.5 eV; any level at which the 4f shell of Pr gains or loses an electron is missing, and so is any charge that needs one."}, "notes": ["An electron that might trap itself beside it wasn't sought. This Pr has no valence electron left to give once the defect's charge is 0, so at +2 the further holes are on the host's atoms. Only the nearest neighbours are listed, so longer bonds may be left out.", "The remaining notes are on the crystal's structure and ground state.", "The gap in r²SCAN is typically 20 to 30% too narrow, by our tests."], "caution": "Some of these results are doubtful; see the notes after them.", "structure": {"cell": {"a": 5.942, "c": 20.798}, "sites": [["Ba", "4f", 0.2421, 0.2421, 0], ["La", "8j", 0.2257, 0.2257, 0.1846], ["In", "8j", 0.2424, 0.2424, 0.3989], ["O", "4e", 0, 0, 0.0914], ["O", "4e", 0, 0, 0.3679], ["O", "4g", 0.2969, 0.7031, 0], ["O", "8h", 0, 0.5, 0.1131], ["O", "8j", 0.3136, 0.3136, 0.29]], "relaxed_in": "r²SCAN", "starting_structure": "a measured one from the Crystallography Open Database"}, "values": {"host_band_gap_eV": 4.08, "stable_charges": null, "transition_levels": [{"charges": "+2/0", "above_valence_band_eV": null, "below_conduction_band_eV": null}]}, "ground_state": {"method": "r²SCAN", "program": "our DFT code", "energy_above_hull_meV_per_atom": 0, "magnetic_order": "none"}, "notes_on_the_results": {"notes": ["Charges from +2 to −2 were calculated, in a supercell of 96 atoms whose images lie 8.4 Å apart. There, at one mean-value k-point, away from Γ, VASP relaxed 17 defect structures with PBEsol, and then, with r²SCAN, the best at each charge that the defect held. A relaxation stops, often at its first step in the second functional, once it is predicted to gain under 4 meV more in the first or 8 meV in the second, and that gain is counted. One that runs out of steps may have up to 50 meV left. The size correction (after Kumagai and Oba) uses a static permittivity of 22.", "VASP then ran HSE06 on three of the defect's structures and on the perfect cell, with the atoms held. Those are the states that were stable in r²SCAN or might become so, and the hybrid hasn't tested any other charge. The valence-band top is the perfect cell's highest level, moved by r²SCAN's step from its k-point to the true top, and the gap of 4.1 eV is HSE06's by our DFT code.", "The study in r²SCAN has these doubts. A hole traps itself beside it by 0.15 eV, and in the perfect crystal by 0.32 eV, so the defect hardly binds it, and the energy and levels at a charge of +1 aren't counted. The hybrid ran only on its structures, so a level beside a charge of +1 isn't settled here either.", "As the Fermi level rises through the gap, the defect's charge seems to go from +2 to 0. (+2/0) isn't settled, and came out 0.13 eV above the valence-band top and 3.95 eV below the conduction-band bottom. It takes more than one electron at once (negative U), and there the charge +1 lies 0.22 eV higher. No negative state was found to be stable in the gap.", "Counting from the valence-band top, the study from r²SCAN's energies, in the same gap, has (+1/0) at 0.15 eV. That study's energy at a charge of +1 isn't plain r²SCAN's, whose self-interaction tends to spread a carrier. The trapped hole's energy is taken from its orbital, as calculated in the same structure without that carrier. Not all of that study's levels are settled.", "At a charge of 0, it has 7 O at 2.31 to 2.68 Å, where La had 7 O at 2.31 to 2.71 Å. At a charge of +2, it has 7 O at 2.41 to 2.51 Å, where La had 7 O at 2.31 to 2.71 Å, and one O atom has moved 1.1 Å towards the defect's site, and two O have formed a bond of 1.52 Å.", "At a charge of +2, HSE06 leaves a force of 0.9 eV/Å, net of any in the perfect cell, on an atom, so that state might gain up to some tenths of an eV by relaxing.", "The 4f electrons of Pr are held in the core, so any band edge, level or trapping that they would bring is left out. That near the valence-band top, and at so high a charge, (+2/0) may not lie in the gap at all, given the error of the correction for the cell's size.", "HSE06 often makes so wide a gap too narrow, by a few tenths of an eV or, in the widest, by over 2 eV, so levels may lie further from one edge or both than is given, and one just inside the true gap may be missed."]}, "run_times": {"this_property": ["Our DFT code, r²SCAN single point (48 atoms, 16 k-points): 24 s on 4 vCPUs (AMD EPYC).", "Our DFT code, HSE06 single point with band energies (48 atoms, 16 k-points, bands at 1 k-point): 5.1 min on 32 vCPUs (AMD EPYC).", "Our DFT code, r²SCAN single point with band energies (48 atoms, 36 k-points, bands at 4 k-points): 16 s on 16 vCPUs (AMD EPYC).", "Our DFT code, r²SCAN DFPT Γ-point phonons, permittivity and Born charges with their ground state (48 atoms, 16 k-points, further k-points of its own for the field's response): 3.8 min on 16 vCPUs (AMD EPYC).", "pydefect, finite-size charge corrections, 24 runs: 2 to 11 s each on 4 vCPUs, summing to 85 s.", "Its runs, timed or not, include those on the perfect crystal, and the semilocal search for the defect's structures."]}}